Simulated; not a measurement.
{"formula": "La15Rh5Cd2", "space_group": "R3m", "property": "orbital make-up of the electronic states", "method": {"name": "r²SCAN, with Löwdin's projections of the states", "program": "our DFT code", "known_error": "In our tests on 61 crystals, our DFT code and VASP agreed within 0.05 eV on a centre and 1 point on a share nine times in ten, but another choice of orbitals often changes a share by 10 to 60% of itself, and typically moves a centre by 0.1 eV, or by 0.3 for an early metal's d and 0.7 for a metal's p."}, "notes": ["Our DFT code projects the states on free atoms' orbitals, made orthogonal by Löwdin's method, and our own script averages over energy, so counts and shares are approximate.", "A shell's centre is the mean energy of the middle 80% of its filled states, over all its element's atoms, and its marks are the means around their 10% and 90% points. Its count includes its share of the bonds, so a formally empty shell has one too.", "In our tests against measurement (in arXiv:1505.05245 and arXiv:2007.11150), r²SCAN put the d states of Zn and Cd 1.6 to 3.2 eV too high.", "Energies are from the Fermi level, and states are counted down to −12 eV, or −17 for La 5d and Cd 4d. A shell may have gaps between its marks, so its centre is a mean and needn't be a level. Weight in a distant band can pull a mark far out, and the centre too.", "Densities of states are of both spins, and are converged to about 5%, except beside narrow peaks and in dips. Those at the Fermi level are averaged over about 0.1 eV, so beside a steep edge they take in its tail.", "The rest of the states lies in shells that aren't named, such as most elements' outer s, or in no orbital, as between the atoms. Most metals' empty p shells aren't projected on, so their neighbours' counts and shares take in part of that weight.", "The d shell of La is wide enough to take in part of the neighbours' states, so its weight in the filled states and at the Fermi level can be too high.", "The f shell of La is empty in the free atom, so its count is mixed in from other states, and its weight in the filled states and at the Fermi level depends much on the projection."], "values": {"filled_shells": {"La 5d": {"electrons_per_atom": 2.2, "centre_eV": -1.47, "lower_mark_eV": -3.1, "upper_mark_eV": -0.2}, "La 4f": {"electrons_per_atom": 0.1, "centre_eV": -1.56, "lower_mark_eV": -2.9, "upper_mark_eV": -0.2}, "Rh 4d": {"electrons_per_atom": 8.3, "centre_eV": -2.67, "lower_mark_eV": -3.1, "upper_mark_eV": -2.0}, "Cd 4d": {"electrons_per_atom": 9.9, "centre_eV": -8.73, "lower_mark_eV": -9.0, "upper_mark_eV": -8.5}}, "states_at_the_fermi_level_per_eV_per_atom": 0.96, "mean_states_per_eV_per_atom_in_ranges_from_the_fermi_level": {"−1.5 to 0 eV": 0.88, "−0.3 to 0 eV": 0.98, "0 to 0.3 eV": 0.9, "0 to 1.5 eV": 1.31}, "shares_at_the_fermi_level_percent": {"La 5d": 73, "La 4f": 6, "Rh 4d": 5, "the rest": 15}, "states_at_the_fermi_level_per_eV_per_atom_of_its_element": {"La 5d": 1.03, "La 4f": 0.091, "Rh 4d": 0.23, "Cd 4d": 0.011}}, "structure": {"cell": {"a": 10.131, "c": 44.56}, "sites": [["La", "3a", 0, 0, 0], ["La", "3a", 0, 0, 0.1544], ["La", "3a", 0, 0, 0.4093], ["La", "9b", 0.1274, 0.8726, 0.0837], ["La", "9b", 0.1264, 0.8736, 0.5605], ["La", "9b", 0.1258, 0.8742, 0.8453], ["La", "9b", 0.1268, 0.8732, 0.702], ["La", "9b", 0.1313, 0.8687, 0.9304], ["La", "9b", 0.2049, 0.7951, 0.007], ["La", "9b", 0.207, 0.793, 0.2977], ["La", "9b", 0.2083, 0.7917, 0.4398], ["La", "9b", 0.2091, 0.7909, 0.1574], ["Rh", "3a", 0, 0, 0.8869], ["Rh", "9b", 0.1458, 0.8542, 0.3751], ["Rh", "9b", 0.1853, 0.8147, 0.6327], ["Rh", "9b", 0.1894, 0.8106, 0.7875], ["Cd", "3a", 0, 0, 0.2812], ["Cd", "9b", 0.1042, 0.8958, 0.2231]], "relaxed_in": "r²SCAN", "starting_structure": "a calculated one from the Materials Project"}, "ground_state": {"method": "r²SCAN", "program": "our DFT code", "energy_above_hull_meV_per_atom": 0, "magnetic_order": "none"}, "notes_on_the_results": {"notes": ["Within 1.5 eV of the Fermi level the density of states, per eV and atom and averaged over about 0.1 eV, is highest (2.16) at the upper end of that range. Within 1.5 eV of the Fermi level it is lowest (0.38) at the lower end of that range."]}, "run_times": {"this_property": ["Our DFT code, r²SCAN single point with density of states (44 atoms, 4×4×4 k-mesh, 8×8×8 k-mesh for the density of states): 42 min on 16 vCPUs (Intel Xeon)."]}}